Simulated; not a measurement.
{"material": "TiCu₂Al on α-Ga₂O₃(0001)", "family": "contacts to zinc oxide and gallium oxide", "design": {"semiconductor": "alpha-Ga2O3", "face": "(0001)", "contact": "TiCu2Al"}, "name": "TiCu₂Al on α-Ga₂O₃(0001)", "semiconductor": "alpha-Ga2O3", "semiconductor_face": "(0001)", "contact": "TiCu2Al", "contact_structure": "relaxed from COD 1541231", "contact_space_group": "Fm-3m", "spin": "none, so any magnetic order is left out", "terminating_element": null, "segregated_element": null, "method": "Periodic cells of alternating semiconductor and contact, each with two interfaces and its own orientation of the contact, which takes the strain. The learned potential PET-MAD chose each cell's endings and arrangement. Our DFT code then relaxed all but the semiconductor's middle in r²SCAN (PAW, 480 eV). A barrier joins r²SCAN's Fermi level to the bulk's HSE06 band edges through the electrostatic potential in that middle, with spin–orbit coupling in the valence edge. It and the interface energy are means of the cell's two interfaces. The interface energy is against the bulk semiconductor and the strained contact, whose strain energy is the learned potential's, at the chemical potentials given, which are in the middle of any range that is left free, and against the pure element for any added atoms. That with no reservoir has each cell at the potentials that favour it least, of those that the two crystals allow. A relaxation has settled once its forces are under 0.12 eV/Å and the next step promises under 0.03 eV, or once they are under 0.35 eV/Å and two steps have gained under 0.03 eV.", "check_against_measurements": {"summary": "This method failed its comparison with measurements on such contacts. Against published electron barriers of 28 contacts on ZnO and β-Ga₂O₃, it was 0.57 eV off (root mean square), and 0.28 eV too low on average. The difference between two contacts was 0.75 eV off, which is worse than the 0.25 eV of predicting none, as it makes barriers vary with the metal far more than measured ones do. Compounds and interface energies are unchecked. That comparison came before the search was made to favour stoichiometric faces, and a rerun of most of its cases was still worse than predicting none. The calculated gaps of ZnO and β-Ga₂O₃ are only 2.50 and 4.19 eV, against a measured 3.35 (as quoted in Allen's thesis, University of Canterbury, 2008) and 4.88 (as quoted by Mock et al., Physical Review B 96, 245205, 2017), so hole barriers are probably too low. So these values are this method's, and aren't known to be a real contact's.", "properties": {}}, "notes": ["every interface is clean and at 0 K; the search lets the outer 3 to 4 Å of each crystal mix, which for a reactive metal can take up most or all of the contact, as that may be only 11 Å thick", "the search is short and can miss the lowest arrangement, and the barriers have no image lowering or band bending", "the k-mesh is shifted to leave out the zone's centre, so states at a band's very edge aren't sampled; a negative barrier means that the Fermi level lies in the band, and its size is rough", "VASP supplied the band edges' small steps from the k-mesh to the true extrema, and the spin–orbit shift", "in choosing the cells, any more or less O than a stoichiometric face has was priced at whichever end of the semiconductor's range of chemical potentials favours it least"], "caution": "Some of these results are doubtful; see the notes after them.", "electron_barrier_eV": 0.41, "hole_barrier_eV": 4.21, "hse06_band_gap_eV": 4.62, "interface_energy_J_per_m2": -1.83, "interface_energy_with_no_reservoir_J_per_m2": 0.78, "values_are": "means over the cells", "cells_without_a_result": 0, "barrier_standard_error_eV": 0.61, "barrier_standard_error_is": "from the difference between a cell's two interfaces", "chemical_potentials_against_the_elements_eV": {"Ga": -2.59, "O": -1.72, "Ti": -0.46, "Cu": -0.23, "Al": -0.46}, "cells": [{"contact_face": "(111)", "contact_strains_percent": [2.1, 2.1], "area_angstrom2": 64.5, "formula": "Al16Cu32Ga54O90Ti22", "electron_barrier_eV": 0.41, "hole_barrier_eV": 4.21, "interface_energy_J_per_m2": -1.83, "rough_electron_barriers_at_the_semiconductors_upper_and_lower_faces_from_the_field_in_its_middle_eV": [1.02, -0.2], "depth_of_the_deepest_atom_whose_bonding_differs_from_the_bulks_angstrom": 3.7, "k_mesh": [4, 4, 1], "largest_force_eV_per_angstrom": 0.089, "relaxation_settled": true, "thickest_mixed_layer_angstrom": 1.9, "contact_atoms": 70, "contact_atoms_over_3.6_angstrom_from_the_semiconductors": 42, "structure_from_the_learned_potential": {"lattice_angstrom": [[0.0, 8.633, 0.0], [-7.476, -4.317, 0.0], [-2.669, 2.739, 37.504]], "species": ["Cu", "Cu", "Al", "Al", "Al", "Al", "Cu", "Cu", "Cu", "Cu", "Cu", "Cu", "Ga", "Ti", "Ti", "Ti", "Ti", "Ti", "O", "O", "O", "O", "O", "O", "O", "O", "O", "Ga", "Ga", "Ga", "Ga", "Ga", "Ga", "O", "O", "O", "O", "O", "O", "O", "O", "O", "Ga", "Ga", "Ga", "Ga", "Ga", "Ga", "O", "O", "O", "O", "O", "O", "O", "O", "O", "Ga", "Ga", "Ga", "Ga", "Ga", "Ga", "O", "O", "O", "O", "O", "O", "O", "O", "O", "Ga", "Ga", "Ga", "Ga", "Ga", "Ga", "O", "O", "O", "O", "O", "O", "O", "O", "O", "Ga", "Ga", "Ga", "Ga", "Ga", "Ga", "O", "O", "O", "O", "O", "O", "O", "O", "O", "Ga", "Ga", "Ga", "Ga", "Ga", "Ga", "O", "O", "O", "O", "O", "O", "O", "O", "O", "Ga", "Ga", "Ga", "Ga", "Ga", "Ga", "O", "O", "O", "O", "O", "O", "O", "O", "O", "Ga", "Ga", "Ga", "Ga", "Ga", "Ga", "O", "O", "O", "O", "O", "O", "O", "O", "O", "Ga", "Ga", "Ga", "Ga", "Ga", "O", "O", "O", "O", "O", "O", "O", "O", "O", "Ti", "Ti", "Ti", "Ti", "Ti", "Cu", "Cu", "Cu", "Cu", "Al", "Al", "Al", "Al", "Cu", "Cu", "Cu", "Cu", "Ti", "Ti", "Ti", "Ti", "Cu", "Cu", "Cu", "Cu", "Al", "Al", "Al", "Al", "Cu", "Cu", "Cu", "Cu", "Ti", "Ti", "Ti", "Ti", "Cu", "Cu", "Cu", "Cu", "Al", "Al", "Al", "Al", "Cu", "Cu", "Cu", "Cu", "Ti", "Ti", "Ti", "Ti"], "cartesian_positions_angstrom": [[-5.153, -1.613, -16.106], [-5.101, 2.677, -15.7], [-2.584, 6.984, -15.285], [-6.285, 4.788, -14.864], [-2.626, 2.677, -14.831], [-6.284, 0.572, -14.812], [-1.293, 4.832, -14.95], [-1.347, 0.513, -14.751], [-0.051, 2.671, -14.116], [-0.086, 7.021, -14.229], [-3.731, 4.858, -14.238], [-3.833, 0.516, -14.179], [-4.967, -1.78, -13.754], [-5.009, 2.754, -12.971], [-2.442, -1.387, -12.644], [-7.334, -4.18, -12.101], [-2.453, 4.169, -12.084], [-5.031, -0.042, -11.831], [-1.673, 5.795, -11.508], [-1.649, -0.022, -11.453], [-6.478, 2.927, -11.333], [-1.537, 2.798, -11.303], [-4.152, 4.165, -11.283], [-4.216, 1.576, -11.264], [-6.539, -2.734, -11.268], [-6.769, -0.021, -11.249], [-3.848, -1.409, -11.084], [-0.028, 5.818, -10.412], [-2.46, 1.437, -10.364], [-4.916, 5.712, -10.327], [-7.444, -1.415, -9.966], [-4.959, 2.869, -9.828], [-2.56, -1.421, -9.582], [-0.772, 7.122, -9.123], [-0.929, 1.448, -9.086], [-0.763, 4.463, -9.066], [-5.713, -1.542, -9.046], [-5.974, 1.465, -9.024], [-5.71, 4.428, -9.012], [-3.234, 2.744, -9.006], [-3.26, 0.187, -8.996], [-3.444, 5.698, -8.988], [-7.459, -4.274, -8.161], [-2.444, 4.276, -8.13], [-5.03, 0.009, -8.121], [-7.466, 1.434, -7.551], [-2.507, 1.449, -7.52], [-4.974, 5.744, -7.502], [-1.516, -0.009, -6.807], [-6.723, 3.019, -6.798], [-1.729, 5.647, -6.798], [-4.201, -1.307, -6.79], [-6.721, -2.996, -6.774], [-1.715, 3.002, -6.769], [-6.503, -0.009, -6.768], [-4.249, 1.313, -6.76], [-3.99, 4.299, -6.753], [0.005, 2.877, -5.888], [-2.481, -1.44, -5.892], [-4.995, 2.88, -5.896], [-4.978, 0.007, -5.284], [-7.476, -4.318, -5.304], [-2.501, 4.312, -5.285], [-3.236, -0.123, -4.526], [-0.764, 1.566, -4.528], [-3.471, 2.864, -4.516], [-5.737, 4.195, -4.527], [-3.254, 5.888, -4.524], [-5.955, -1.444, -4.526], [-0.754, 4.195, -4.525], [-5.755, 1.574, -4.523], [-0.974, 7.188, -4.529], [-2.492, 1.439, -3.657], [-4.984, -2.878, -3.657], [0.0, 5.755, -3.657], [0.0, 2.878, -3.064], [-2.492, -1.439, -3.064], [-4.984, 2.878, -3.064], [-6.72, 0.128, -2.24], [-1.736, 2.75, -2.24], [-6.498, -2.878, -2.24], [-1.736, 0.128, -2.24], [-4.228, -1.567, -2.24], [-1.513, 5.755, -2.24], [-4.228, 4.445, -2.24], [-6.72, 2.75, -2.24], [-4.005, 1.439, -2.24], [-4.984, 0.0, -1.417], [-7.476, -4.316, -1.417], [-2.492, 4.316, -1.417], [-2.492, 1.439, -0.823], [-4.984, 5.755, -0.823], [-7.476, 1.439, -0.823], [-0.757, 1.311, 0.0], [-5.741, -1.311, 0.0], [-0.979, 4.316, 0.0], [-3.249, 5.627, 0.0], [-0.757, 7.322, 0.0], [-3.471, 0.0, 0.0], [-5.741, 1.311, 0.0], [-3.249, 3.006, 0.0], [-5.963, 4.316, 0.0], [0.0, 2.878, 0.823], [-2.492, -1.439, 0.823], [-4.984, 2.878, 0.823], [-4.984, 0.0, 1.417], [-7.476, -4.316, 1.417], [-2.492, 4.316, 1.417], [-4.228, 1.567, 2.24], [-6.72, -0.128, 2.24], [-4.005, -1.439, 2.24], [-6.72, -2.75, 2.24], [-1.736, -0.128, 2.24], [-6.498, 2.878, 2.24], [-1.736, 5.884, 2.24], [-4.228, 4.188, 2.24], [-1.513, 2.878, 2.24], [-2.492, 1.439, 3.064], [-4.984, -2.878, 3.064], [0.0, 5.755, 3.064], [0.0, 2.878, 3.657], [-2.492, -1.439, 3.657], [-4.984, 2.878, 3.657], [-5.745, -1.56, 4.546], [-3.241, 0.116, 4.513], [-5.964, 1.459, 4.5], [-0.757, 7.07, 4.463], [-5.741, 4.472, 4.486], [-0.952, 1.414, 4.509], [-3.258, 2.749, 4.51], [-0.748, 4.419, 4.544], [-3.462, 5.765, 4.538], [-4.981, 0.027, 5.257], [-7.458, -4.346, 5.224], [-2.519, 4.314, 5.521], [-2.478, 1.399, 5.87], [-4.967, -2.842, 5.906], [-0.01, 5.787, 5.859], [-1.818, 2.907, 6.735], [-6.724, 3.073, 6.668], [-1.627, 5.608, 6.757], [-6.41, 0.05, 6.734], [-4.1, 4.37, 6.783], [-4.189, 1.327, 6.742], [-4.133, -1.34, 6.846], [-1.547, -0.03, 6.832], [-6.739, -2.881, 6.878], [-0.116, 3.057, 7.288], [-4.992, 2.902, 7.416], [-2.393, 7.031, 7.668], [-0.064, 0.1, 8.042], [-4.859, -0.002, 8.072], [-5.557, 1.572, 8.898], [-0.421, 3.835, 9.0], [-0.723, 7.121, 8.99], [-5.836, 4.082, 9.008], [-3.23, -0.051, 9.116], [-5.6, -1.498, 9.134], [-3.074, 5.839, 9.159], [-0.708, 1.232, 9.5], [-3.101, 2.995, 9.634], [-4.834, 5.544, 9.644], [-1.919, 4.483, 9.803], [-6.726, 2.455, 9.973], [-2.468, 1.276, 10.072], [-6.835, -1.076, 10.595], [-3.996, 3.263, 11.519], [-0.25, 0.912, 11.514], [-3.973, -0.979, 11.539], [-0.332, 5.334, 11.707], [-5.314, 1.042, 12.244], [-5.332, 5.509, 12.309], [-1.521, 7.506, 12.381], [-1.52, 3.225, 12.428], [-2.804, 1.068, 12.745], [-6.478, 3.232, 12.717], [-2.844, 5.376, 12.66], [-6.547, -0.999, 13.257], [-3.984, -1.081, 13.98], [-0.298, 1.037, 13.981], [-4.05, 3.253, 13.972], [-0.351, 5.461, 14.11], [-1.525, 3.228, 14.932], [-5.29, 1.056, 14.768], [-1.556, 7.602, 14.953], [-5.289, 5.44, 14.834], [-2.809, 1.099, 15.623], [-6.522, -1.072, 15.741], [-2.812, 5.408, 15.659], [-6.513, 3.263, 15.642], [-4.012, -1.073, 16.579], [-0.329, 1.092, 16.554], [-3.998, 3.268, 16.572], [-0.349, 5.412, 16.587], [-5.287, 5.401, 17.402], [-1.55, 7.588, 17.472], [-5.281, 1.113, 17.306], [-1.55, 3.235, 17.471], [-2.838, 1.101, 18.207], [-6.489, -1.041, 18.244], [-2.803, 5.409, 18.263], [-6.513, 3.236, 18.238], [-4.006, -1.064, 19.166], [-0.31, 1.095, 19.156], [-4.019, 3.265, 19.162], [-0.309, 5.413, 19.027], [-5.278, 5.431, 19.965], [-1.492, 7.519, 20.068], [-5.315, 1.106, 19.8], [-1.548, 3.314, 20.07], [-6.432, 3.32, 20.802], [-2.914, 5.431, 20.911], [-6.476, -1.101, 20.758], [-2.795, 1.069, 20.785]]}, "structure_relaxed_in_r2scan": {"lattice_angstrom": [[0.0, 8.633, 0.0], [-7.476, -4.317, 0.0], [-2.755, 2.852, 37.475]], "species": ["Cu", "Cu", "Al", "Al", "Al", "Al", "Cu", "Cu", "Cu", "Cu", "Cu", "Cu", "Ga", "Ti", "Ti", "Ti", "Ti", "Ti", "O", "O", "O", "O", "O", "O", "O", "O", "O", "Ga", "Ga", "Ga", "Ga", "Ga", "Ga", "O", "O", "O", "O", "O", "O", "O", "O", "O", "Ga", "Ga", "Ga", "Ga", "Ga", "Ga", "O", "O", "O", "O", "O", "O", "O", "O", "O", "Ga", "Ga", "Ga", "Ga", "Ga", "Ga", "O", "O", "O", "O", "O", "O", "O", "O", "O", "Ga", "Ga", "Ga", "Ga", "Ga", "Ga", "O", "O", "O", "O", "O", "O", "O", "O", "O", "Ga", "Ga", "Ga", "Ga", "Ga", "Ga", "O", "O", "O", "O", "O", "O", "O", "O", "O", "Ga", "Ga", "Ga", "Ga", "Ga", "Ga", "O", "O", "O", "O", "O", "O", "O", "O", "O", "Ga", "Ga", "Ga", "Ga", "Ga", "Ga", "O", "O", "O", "O", "O", "O", "O", "O", "O", "Ga", "Ga", "Ga", "Ga", "Ga", "Ga", "O", "O", "O", "O", "O", "O", "O", "O", "O", "Ga", "Ga", "Ga", "Ga", "Ga", "O", "O", "O", "O", "O", "O", "O", "O", "O", "Ti", "Ti", "Ti", "Ti", "Ti", "Cu", "Cu", "Cu", "Cu", "Al", "Al", "Al", "Al", "Cu", "Cu", "Cu", "Cu", "Ti", "Ti", "Ti", "Ti", "Cu", "Cu", "Cu", "Cu", "Al", "Al", "Al", "Al", "Cu", "Cu", "Cu", "Cu", "Ti", "Ti", "Ti", "Ti", "Cu", "Cu", "Cu", "Cu", "Al", "Al", "Al", "Al", "Cu", "Cu", "Cu", "Cu", "Ti", "Ti", "Ti", "Ti"], "cartesian_positions_angstrom": [[-5.069, -1.726, -16.132], [-4.994, 2.53, -15.669], [-2.501, 6.819, -15.283], [-6.175, 4.636, -14.853], [-2.5, 2.57, -14.859], [-6.196, 0.458, -14.795], [-1.15, 4.669, -15.463], [-1.251, 0.385, -14.6], [0.144, 2.532, -14.177], [-0.029, 6.861, -14.202], [-3.504, 4.723, -14.178], [-3.738, 0.484, -14.174], [-4.84, -1.884, -13.788], [-5.042, 2.652, -12.944], [-2.412, -1.298, -12.668], [-7.375, -4.203, -12.135], [-2.522, 4.253, -11.915], [-5.109, -0.052, -11.916], [-1.716, 5.877, -11.356], [-1.668, -0.102, -11.238], [-6.47, 2.912, -11.274], [-1.591, 2.804, -11.255], [-4.204, 4.214, -11.16], [-4.249, 1.572, -11.228], [-6.626, -2.747, -11.172], [-6.799, -0.022, -11.17], [-3.94, -1.379, -11.09], [-0.019, 5.834, -10.377], [-2.509, 1.424, -10.362], [-4.969, 5.777, -10.295], [-7.492, -1.423, -9.964], [-4.991, 2.887, -9.827], [-2.514, -1.398, -9.735], [-0.77, 7.097, -9.012], [-0.978, 1.468, -8.992], [-0.782, 4.458, -9.001], [-5.759, -1.544, -8.96], [-5.977, 1.478, -8.958], [-5.725, 4.443, -8.94], [-3.27, 2.757, -8.959], [-3.258, 0.162, -8.951], [-3.45, 5.769, -8.95], [-7.476, -4.273, -8.151], [-2.482, 4.309, -8.135], [-5.018, 0.016, -8.13], [-7.482, 1.441, -7.552], [-2.5, 1.458, -7.544], [-4.99, 5.768, -7.516], [-1.518, 0.01, -6.742], [-6.735, 3.017, -6.736], [-1.734, 5.641, -6.734], [-4.226, -1.299, -6.724], [-6.727, -2.996, -6.721], [-1.739, 3.016, -6.723], [-6.506, 0.011, -6.724], [-4.237, 1.317, -6.722], [-4.004, 4.327, -6.715], [-0.004, 2.888, -5.897], [-2.489, -1.43, -5.896], [-4.996, 2.885, -5.903], [-4.983, 0.007, -5.298], [-7.48, -4.314, -5.308], [-2.499, 4.319, -5.298], [-3.246, -0.125, -4.488], [-0.76, 1.57, -4.489], [-3.474, 2.878, -4.484], [-5.743, 4.192, -4.49], [-3.25, 5.889, -4.486], [-5.963, -1.435, -4.488], [-0.76, 4.192, -4.487], [-5.746, 1.572, -4.487], [-0.98, 7.198, -4.488], [-2.492, 1.439, -3.657], [-4.984, -2.878, -3.657], [0.0, 5.755, -3.657], [0.0, 2.878, -3.064], [-2.492, -1.439, -3.064], [-4.984, 2.878, -3.064], [-6.72, 0.128, -2.24], [-1.736, 2.75, -2.24], [-6.498, -2.878, -2.24], [-1.736, 0.128, -2.24], [-4.228, -1.567, -2.24], [-1.513, 5.755, -2.24], [-4.228, 4.445, -2.24], [-6.72, 2.75, -2.24], [-4.005, 1.439, -2.24], [-4.984, 0.0, -1.417], [-7.476, -4.316, -1.417], [-2.492, 4.316, -1.417], [-2.492, 1.439, -0.823], [-4.984, 5.755, -0.823], [-7.476, 1.439, -0.823], [-0.757, 1.311, 0.0], [-5.741, -1.311, 0.0], [-0.979, 4.316, 0.0], [-3.249, 5.627, 0.0], [-0.757, 7.322, 0.0], [-3.471, 0.0, 0.0], [-5.741, 1.311, 0.0], [-3.249, 3.006, 0.0], [-5.963, 4.316, 0.0], [0.0, 2.878, 0.823], [-2.492, -1.439, 0.823], [-4.984, 2.878, 0.823], [-4.984, 0.0, 1.417], [-7.476, -4.316, 1.417], [-2.492, 4.316, 1.417], [-4.228, 1.567, 2.24], [-6.72, -0.128, 2.24], [-4.005, -1.439, 2.24], [-6.72, -2.75, 2.24], [-1.736, -0.128, 2.24], [-6.498, 2.878, 2.24], [-1.736, 5.884, 2.24], [-4.228, 4.188, 2.24], [-1.513, 2.878, 2.24], [-2.492, 1.439, 3.064], [-4.984, -2.878, 3.064], [0.0, 5.755, 3.064], [0.0, 2.878, 3.657], [-2.492, -1.439, 3.657], [-4.984, 2.878, 3.657], [-5.737, -1.554, 4.514], [-3.243, 0.12, 4.481], [-5.956, 1.446, 4.467], [-0.748, 7.077, 4.428], [-5.755, 4.476, 4.45], [-0.952, 1.407, 4.461], [-3.25, 2.752, 4.469], [-0.748, 4.433, 4.503], [-3.469, 5.764, 4.499], [-4.973, 0.025, 5.281], [-7.465, -4.343, 5.243], [-2.513, 4.328, 5.521], [-2.474, 1.405, 5.86], [-4.962, -2.838, 5.904], [-0.001, 5.796, 5.867], [-1.78, 2.92, 6.665], [-6.693, 3.066, 6.633], [-1.647, 5.657, 6.705], [-6.416, 0.046, 6.708], [-4.099, 4.346, 6.711], [-4.183, 1.331, 6.708], [-4.133, -1.326, 6.805], [-1.51, -0.017, 6.766], [-6.733, -2.882, 6.831], [-0.102, 3.05, 7.304], [-4.974, 2.906, 7.457], [-2.382, 7.053, 7.719], [-0.057, 0.102, 8.038], [-4.834, 0.003, 8.083], [-5.556, 1.57, 8.872], [-0.458, 3.845, 8.963], [-0.731, 7.151, 8.948], [-5.813, 4.09, 8.938], [-3.167, -0.058, 9.034], [-5.585, -1.465, 9.132], [-3.108, 5.791, 9.109], [-0.671, 1.264, 9.469], [-3.159, 2.942, 9.508], [-4.85, 5.545, 9.63], [-1.96, 4.436, 9.823], [-6.733, 2.444, 9.976], [-2.46, 1.308, 10.062], [-6.924, -1.124, 10.538], [-4.037, 3.25, 11.42], [-0.254, 0.852, 11.48], [-4.039, -1.01, 11.517], [-0.317, 5.319, 11.659], [-5.331, 1.032, 12.219], [-5.358, 5.488, 12.275], [-1.552, 7.479, 12.36], [-1.54, 3.174, 12.349], [-2.843, 1.037, 12.702], [-6.499, 3.196, 12.685], [-2.853, 5.353, 12.499], [-6.558, -0.995, 13.174], [-3.988, -1.114, 13.959], [-0.322, 1.022, 13.946], [-4.035, 3.242, 13.894], [-0.382, 5.422, 14.069], [-1.543, 3.21, 14.876], [-5.309, 1.062, 14.716], [-1.555, 7.574, 14.918], [-5.309, 5.398, 14.796], [-2.82, 1.073, 15.573], [-6.529, -1.089, 15.674], [-2.823, 5.382, 15.614], [-6.524, 3.23, 15.579], [-4.019, -1.113, 16.596], [-0.332, 1.059, 16.521], [-4.028, 3.25, 16.528], [-0.359, 5.39, 16.551], [-5.312, 5.376, 17.373], [-1.563, 7.573, 17.447], [-5.269, 1.08, 17.274], [-1.566, 3.198, 17.425], [-2.844, 1.064, 18.155], [-6.482, -1.052, 18.191], [-2.835, 5.419, 18.191], [-6.514, 3.195, 18.171], [-4.017, -1.087, 19.187], [-0.312, 1.053, 19.128], [-4.029, 3.232, 19.109], [-0.332, 5.384, 18.982], [-5.288, 5.405, 19.942], [-1.534, 7.475, 20.079], [-5.347, 1.085, 19.779], [-1.534, 3.262, 20.027], [-6.425, 3.283, 20.759], [-2.896, 5.294, 20.841], [-6.524, -1.119, 20.722], [-2.789, 1.11, 20.737]]}}], "notes_on_the_results": {"notes": ["in cell 1 the two interfaces together hold much more O than the semiconductor's formula gives, as the search could add and remove atoms; a real contact with less O to draw on could have another barrier", "at electron barriers under 0.27 eV the Fermi level is inside r²SCAN's own conduction band, whose electrons may hold the barrier up", "in its cell the two crystals have mixed, so the interface isn't abrupt: the barrier there is that of the mixed layer found, and not of the contact's own crystal and face, and the interface energy includes the heat of that reaction, as far as this thin cell and short search let it go", "the search could add or remove atoms at the chemical potentials given, as if from a reservoir, and the interface energy includes what that gained; had the two crystals been their only source, with pure elements left over, the same cells would give 0.78 J/m², or less if those elements reacted in turn"]}, "run_times": ["structure search with the learned potential PET-MAD (214 atoms): 1,116 s on 16 vCPUs (AMD EPYC).", "r²SCAN relaxation in our DFT code (214 atoms): 422 s on 16 vCPUs (AMD EPYC).", "r²SCAN single point in our DFT code (214 atoms): 1,835 s on 16 vCPUs (AMD EPYC)."]}